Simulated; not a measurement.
{"formula": "Sc6GeTe3S2", "space_group": "C2/m", "property": "orbital make-up of the electronic states", "method": {"name": "r²SCAN, with Löwdin's projections of the states", "program": "our DFT code", "known_error": "In our tests on 61 crystals, our DFT code and VASP agreed within 0.05 eV on a centre and 1 point on a share nine times in ten, but another choice of orbitals often changes a share by 10 to 60% of itself, and typically moves a centre by 0.1 eV, or by 0.3 for an early metal's d and 0.7 for a metal's p."}, "notes": ["Our DFT code projects the states on free atoms' orbitals, made orthogonal by Löwdin's method, and our own script averages over energy, so counts and shares are approximate.", "A shell's centre is the mean energy of the middle 80% of its filled states, over all its element's atoms, and its marks are the means around their 10% and 90% points. Its count includes its share of the bonds, so a formally empty shell has one too.", "Energies are from the Fermi level, and states are counted down to −17 eV. A shell may have gaps between its marks, so its centre is a mean and needn't be a level. Weight in a distant band can pull a mark far out, and the centre too.", "Densities of states are of both spins, and are converged to about 5%, except beside narrow peaks and in dips. Those at the Fermi level are averaged over about 0.1 eV, so beside a steep edge they take in its tail.", "The rest of the states lies in shells that aren't named, such as most elements' outer s, or in no orbital, as between the atoms. Most metals' empty p shells aren't projected on, so their neighbours' counts and shares take in part of that weight.", "The d shell of Sc is wide enough to take in part of the neighbours' states, so its weight in the filled states and at the Fermi level can be too high.", "These states are calculated without spin–orbit coupling, which would split Te 5p."], "values": {"filled_shells": {"Sc 3d": {"electrons_per_atom": 1.9, "centre_eV": -2.85, "lower_mark_eV": -7.8, "upper_mark_eV": -0.2}, "Ge 4s": {"electrons_per_atom": 1.4, "centre_eV": -8.99, "lower_mark_eV": -9.1, "upper_mark_eV": -7.4}, "Ge 4p": {"electrons_per_atom": 3.4, "centre_eV": -2.39, "lower_mark_eV": -4.7, "upper_mark_eV": -1.6}, "Te 5s": {"electrons_per_atom": 1.7, "centre_eV": -12.4, "lower_mark_eV": -13.0, "upper_mark_eV": -11.3}, "Te 5p": {"electrons_per_atom": 4.7, "centre_eV": -3.99, "lower_mark_eV": -5.7, "upper_mark_eV": -2.3}, "S 3p": {"electrons_per_atom": 4.8, "centre_eV": -5.54, "lower_mark_eV": -6.3, "upper_mark_eV": -4.2}}, "states_at_the_fermi_level_per_eV_per_atom": 0.49, "mean_states_per_eV_per_atom_in_ranges_from_the_fermi_level": {"−1.5 to 0 eV": 0.24, "−0.3 to 0 eV": 0.48, "0 to 0.3 eV": 0.46, "0 to 1.5 eV": 0.9}, "shares_at_the_fermi_level_percent": {"Sc 3d": 86, "Te 5p": 4, "Ge 4p": 2, "S 3p": 1, "the rest": 7}, "states_at_the_fermi_level_per_eV_per_atom_of_its_element": {"Sc 3d": 0.84, "Ge 4s": 0.006, "Ge 4p": 0.093, "Te 5s": 0.005, "Te 5p": 0.084, "S 3p": 0.036}}, "structure": {"cell": {"a": 6.785, "b": 11.737, "c": 7.001, "beta": 108.87}, "sites": [["Sc", "4i", 0.2663, 0, 0.7933], ["Sc", "8j", 0.2367, 0.1677, 0.2076], ["Ge", "2a", 0, 0, 0], ["Te", "2d", 0, 0.5, 0.5], ["Te", "4h", 0, 0.1659, 0.5], ["S", "4g", 0, 0.3334, 0]], "relaxed_in": "r²SCAN", "starting_structure": "a calculated one from the Alexandria database"}, "ground_state": {"method": "r²SCAN", "program": "our DFT code", "energy_above_hull_meV_per_atom": 30, "magnetic_order": "none"}, "notes_on_the_results": {"notes": ["Within 1.5 eV of the Fermi level the density of states, per eV and atom and averaged over about 0.1 eV, is highest (2.04) at the upper end of that range. Within 1.5 eV of the Fermi level it is lowest (0.086) at −1.25 eV."]}, "run_times": {"this_property": ["Our DFT code, r²SCAN single point with density of states (12 atoms, 294 k-points, 1,440-point k-mesh for the density of states): 60 s on 16 vCPUs (AMD EPYC)."]}}